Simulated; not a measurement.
{"formula": "Ni3Si", "space_group": "Pm-3m", "property": "pair of antisites", "of": {"defect": "Ni and Si on each other's sites", "charge": 0}, "method": {"name": "r²SCAN supercell, relaxed in a fixed cell", "program": "dft", "known_error": "It wasn't checked against measurement; in seven tests a larger cell changed it by up to 0.34 eV, and may change it by more where the two atoms aren't neighbours or leave their sites."}, "notes": ["Two nearby atoms of unlike elements, from among Ni and Si, were exchanged in a supercell of 64 atoms that repeats every 9.8 Å, and all atoms were relaxed in the fixed cell."], "caution": "The crystal's structure or ground state is in some doubt; see the notes after the results.", "values": {"energy_to_exchange_two_nearby_atoms_eV": 1.54}, "structure": {"cell": {"a": 3.464}, "sites": [["Ni", "3c", 0, 0.5, 0.5], ["Si", "1a", 0, 0, 0]], "relaxed_in": "r²SCAN", "starting_structure": "a calculated one from the Materials Project"}, "ground_state": {"method": "r²SCAN", "program": "dft", "energy_above_hull_meV_per_atom": 0, "magnetic_order": "none"}, "notes_on_the_results": {"notes": ["The pair is Ni–Si (2.45 Å), whose exchange takes 1.54 eV.", "The mean distance to the atoms that were nearest to each site goes from 2.45 to 2.45 Å with Si on Ni's site and from 2.45 to 2.45 Å with Ni on Si's site.", "The exchanged atoms' moments: Ni +0.7 μB, against +0.0 on its own site. Each is counted in a sphere whose size follows the atom's shortest bond, so part of a change can come from that. It has a moment of 2.36 μB.", "A learned potential (PET-OMat) gave DFT its first guess, and found no other low minimum by pushing the atoms around this pair, leaving aside any in which it goes back.", "The remaining notes are on the crystal's structure and ground state.", "Learned potentials relaxed some other structures of this formula and put them higher, and DFT didn't calculate them, so one may still be lower."]}, "run_times": {"this_property": ["The learned potential PET-OMat, relaxations of a supercell with an antisite pair (64 atoms, 1 defect position): 21 s on 16 vCPUs (Intel Xeon).", "r²SCAN relaxation in a fixed cell, 3 runs (64 atoms, 3×3×3 k-mesh): from 8.0 min (5 steps) to 13 min (spin-polarised, 4 steps) on 16 vCPUs, summing to 32 min.", "r²SCAN single point, 2 runs (64 atoms, spin-polarised): 8.6 min (3×3×3 k-mesh) and 2.7 h (6×6×6 k-mesh) on 16 vCPUs.", "r²SCAN single point, 2 runs (4 atoms): 2 s (432 k-points) and 6 s (3,456 k-points) on 4 vCPUs (AMD EPYC).", "Together these used 55 vCPU-hours.", "Its runs, timed or not, include those on the perfect crystal."]}}